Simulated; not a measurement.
{"formula": "K2Co(H2P2O7)2·2H2O", "space_group": "P-1", "property": "band gap and magnetic moments under pressure", "method": {"name": "r²SCAN+U (U = 2.3 eV on Co), from cells of slightly less and more volume with the shape and atoms relaxed, at 0 K", "program": "dft", "known_error": "In our tests of r²SCAN on nine mostly stiff crystals without moments, the gap's dE/d ln V was on average 1.0 eV from the measured one and its dE/dP 7 meV per GPa, though a soft crystal's error per GPa can be many times that, and those tests say nothing of a magnet's slopes."}, "notes": ["The remaining notes are on the crystal's structure and ground state.", "In our tests on oxides, the gap in r²SCAN with a U missed measured ones by 0.5 eV on average, and was about as often too wide as too narrow.", "r²SCAN+U can choose the wrong magnetic order, or give one to a crystal that really has none."], "caution": "Some of these results are doubtful; see the notes after them.", "structure": {"cell": {"a": 6.84, "b": 7.387, "c": 7.556, "alpha": 80.02, "beta": 72.37, "gamma": 82.78}, "sites": [["K", "2i", 0.3881, 0.7586, 0.2001], ["Co", "1a", 0, 0, 0], ["H", "2i", 0.1272, 0.1761, 0.6424], ["H", "2i", 0.1124, 0.3143, 0.7838], ["H", "2i", 0.2501, 0.4513, 0.0308], ["H", "2i", 0.4477, 0.2267, 0.4277], ["P", "2i", 0.1786, 0.2226, 0.2558], ["P", "2i", 0.2499, 0.6863, 0.74], ["O", "2i", 0.0496, 0.2086, 0.7668], ["O", "2i", 0.063, 0.7345, 0.6469], ["O", "2i", 0.2075, 0.1024, 0.1071], ["O", "2i", 0.2424, 0.8215, 0.8694], ["O", "2i", 0.2411, 0.487, 0.8308], ["O", "2i", 0.2655, 0.1447, 0.4157], ["O", "2i", 0.2669, 0.4141, 0.1631], ["O", "2i", 0.4345, 0.7092, 0.5585]], "relaxed_in": "r²SCAN+U (U = 2.3 eV on Co)", "starting_structure": "a measured one from the Crystallography Open Database"}, "values": {"gap_slope_with_pressure_meV_per_GPa": -12.9, "gap_slope_with_log_volume_eV": 0.31, "least_direct_gap_slope_with_log_volume_eV": 0.31, "log_moment_slope_with_log_volume": -0.01, "hydrostatic_bulk_modulus_GPa": 23.7}, "ground_state": {"method": "r²SCAN+U", "program": "dft", "energy_above_hull_meV_per_atom": 0, "band_gap_eV": 4.02, "magnetic_order": "ferromagnetic", "kind_of_order_is_decided_in_this_method": false}, "notes_on_the_results": {"notes": ["With 2% less and more volume (steps of 0.02 in ln V), and the shape and atoms relaxed, in the same magnetic order, the pressure changes by +0.50 and −0.45 GPa, which is a bulk modulus of 23.7 GPa. Each 1% of volume changes a by 0.31%, b by 0.28% and c by 0.23%, and the angles too.", "The r²SCAN+U gap changes by −6 meV when squeezed and by +6 meV when stretched, so dE/d ln V is 0.31 eV and dE/dP is −12.9 meV per GPa.", "The gap stays direct, so the least direct gap has nearly the same slope.", "The integral of the spin density's size, which is 0.10 μB per atom, changes by +0.01% when squeezed and by −0.01% when stretched, so d ln m/d ln V is −0.01. The net moment doesn't change.", "A slope of under 1 eV in the volume is within the method's error, so even its sign is unsure.", "The remaining notes are on the crystal's structure and ground state.", "The magnetic order is undecided, since the lowest states are too close to rank with confidence."]}, "run_times": {"this_property": ["r²SCAN+U relaxation in a fixed cell, 11 runs (31 atoms, 120 k-points, spin-polarised): from 55 s (2 steps) to 3.8 min (9 steps) on 16 vCPUs (AMD EPYC), summing to 28 min.", "r²SCAN+U single point with band energies, 3 runs (31 atoms, 120 k-points, spin-polarised): from 47 s to 56 s (both of those: bands at 68 k-points) on 16 vCPUs (AMD EPYC), summing to 2.6 min.", "Together these used 8.1 vCPU-hours."]}}